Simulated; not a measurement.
{"formula": "La2TiS5", "space_group": "Pnma", "property": "refractive index and optical absorption", "method": {"name": "r²SCAN by independent particles, moved to HSE06's gap, without excitons, local fields, phonons or spin–orbit coupling", "program": "dft", "known_error": "In our tests on 54 crystals with direct gaps over 1.2 eV, it missed the refractive index measured below the gap by 3% on average, while Abbe numbers were about a quarter too high, and absorption near the edge was often only half the measured."}, "notes": ["r²SCAN misplaces the f levels of La, so the transitions from or to them are unreliable.", "The onsets share the error of HSE06's gap. In our tests on 150 semiconductors to which it gave 1 to 4 eV, HSE06 missed the measured gap by 0.3 eV on average, and was up to about 1 eV too narrow in ionic ones."], "structure": {"cell": {"a": 11.31, "b": 8.161, "c": 7.338}, "sites": [["La", "8d", 0.1696, 0.0017, 0.0733], ["Ti", "4c", 0.0096, 0.25, 0.5744], ["S", "4c", 0.0077, 0.25, 0.933], ["S", "4c", 0.1907, 0.25, 0.3771], ["S", "4c", 0.2988, 0.25, 0.859], ["S", "8d", 0.0633, 0.5304, 0.6775]], "relaxed_in": "r²SCAN", "starting_structure": "a calculated one from the Alexandria database"}, "values": {"refractive_index_at_long_wavelengths": 2.98, "electronic_permittivity": 8.9, "refractive_index_at_589_nm": 3.5, "refractive_index_at_589_nm_by_polarisation": {"along a": 3.38, "along b": 3.67, "along c": 3.45}, "birefringence_at_long_wavelengths": 0.208, "birefringence_at_589_nm": 0.289, "abbe_number": null, "onset_of_direct_absorption_at_1_per_μm_eV": 1.77, "onset_above_band_gap_eV": 0.14, "onset_of_direct_absorption_at_10_per_μm_eV": 2.3, "direct_absorption_at_589_nm_per_μm": 5.6, "efficiency_of_an_ideal_solar_cell_0.5_μm_thick_by_direct_absorption_percent": 26.0}, "ground_state": {"method": "r²SCAN", "program": "dft", "energy_above_hull_meV_per_atom": 17, "magnetic_order": "none"}, "notes_on_the_results": {"notes": ["Every transition is moved up by 0.60 eV, which makes the least direct gap 1.64 eV, as in HSE06. That is also its band gap.", "The transition across r²SCAN's least direct gap, at Γ, is weak: its Kane energy 2|p|²/m is 0.20 eV, as a mean over polarisations (0.00 along a, 0.61 along b and 0.00 along c). That is summed over the 2 transitions within about 0.03 eV of the lowest. The first transition at that point whose mean Kane energy is 1 eV or more lies 1.60 eV higher.", "Some polarisation reaches 1 per μm at 1.67 eV, and at 1.96 eV all of them do, a spread of 0.30 eV. By axis, it is first reached at 1.96 eV along a, 1.67 eV along b and 1.85 eV along c.", "Up to 9 eV, the mean ε₂, smoothed by 0.1 eV, has peaks of 11 at 4.4 eV and 9.3 at 5.8 eV.", "Light of 589 nm lies above the direct gap, so the index there is the real part of a complex one, which we haven't tested and which can change fast with the wavelength. The mean index doesn't rise from 656 nm to 486, where it is 3.42 and 3.42, so it has no Abbe number.", "Sunlight (AM1.5G) offers 24.4 mA/cm² above the band gap of 1.64 eV, of which a film 500 nm thick on a mirror, with no reflection at its front, absorbs 21.1. With only the radiative loss of a perfect absorber with that gap, a film's efficiency would be 26.0%.", "The remaining notes are on the crystal's structure and ground state.", "At its size, the gap in r²SCAN is typically 20 to 40% too narrow, by our tests, and can be under half the real one."]}, "run_times": {"this_property": ["HSE06 single point with band energies (32 atoms, 24 k-points, bands at 4 k-points): 49 s on 32 vCPUs (AMD EPYC).", "r²SCAN single point with independent-particle optics (32 atoms, 24 k-points, 12-point k-mesh for the optics, 372 bands, k·p interpolation between the k-points): 4.4 min on 4 vCPUs (AMD EPYC).", "r²SCAN single point with independent-particle optics (32 atoms, 24 k-points, 1 k-point for the optics, 161 empty bands): 1.8 min on 4 vCPUs (Intel Xeon).", "Together these used 51 vCPU-minutes."]}}